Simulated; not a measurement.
{"fragment": "COH", "formula": "CHO", "face": "NiSi(111)", "about": "Part of a network of reactions for the thermal atomic layer deposition of NiSi on itself. The slab was cut from the crystal at rev-vdW-DF2's lattice (a = 5.156, b = 3.364, c = 5.600 Å), and is 8.2 Å thick, with its lowest 57% of atoms held and Ni and Si outermost. In rev-vdW-DF2 it had the lowest surface energy, by only 1 to 3%, of 39 endings of 9 low-index faces that aren't polar, each in its smallest cell, at chemical potentials midway between those of the film's equilibria with its two neighbouring solids. In rev-vdW-DF2's tests of this slab with Cl, CO and an adatom, a finer k-mesh than the energies' moved an energy of adsorption by up to 0.01 eV (0.8%), a wider cell (where the site was the same) by 0.009 eV (0.7%), and more held layers by 0.03 eV (2.3%), where the percentages are of those energies' mean size.", "method": "Plane-wave PAW DFT. rev-vdW-DF2 made the structures and vibrations, from starts that learned potentials proposed, and r²SCAN+rVV10, optB88-vdW and RPBE are single points on those structures. optB88-vdW is close kin to rev-vdW-DF2, so their agreement shows little, and RPBE has no dispersion, so it binds large fragments too weakly. A star marks what is adsorbed. Each fragment is alone in its cell on a clean face, where a film that grows is crowded and rough. Energies are electronic, with no zero-point energy unless they say so. The slab is Ni42Si48, with its lowest 51 atoms held, in a cell of 1.16 nm² by 25 Å, with a dipole correction. Its k-mesh is 2×2 shifted for structures and 3×3 shifted for energies, which are extrapolated from a Gaussian smearing of 0.2 eV. Each energy had a search for lower electronic states. rev-vdW-DF2's also tested for a magnet, and the other methods have spin only where it found one. Free molecules and solids were relaxed in rev-vdW-DF2 too, in cells and meshes of their own, and each method has one cutoff for them and the slab. Atoms count as bonded within 1.22 times the sum of their covalent radii plus 0.1 Å, and hollows of different stacking aren't told apart. Wavenumbers are with the slab held still, so by the reduced mass the stretch of a bond to one of its atoms is too low, by up to about half where that atom is much the lighter.", "search": "The learned potential PET-MAD relaxed 40 starts, which were made by docking it at random sites. It then tried 16 changes to the lowest. Another learned potential relaxed 96 more starts. DFT relaxed 5 of the proposed structures.", "known_errors": ["Against 9 binding energies of H, O and small molecules on Ru, Rh and Ir, derived from measurements, the mean absolute error was 0.33 eV (29% of the mean size) in rev-vdW-DF2, 0.49 (43%) in r²SCAN+rVV10, 0.33 (29%) in optB88-vdW and 0.29 (25%) in RPBE. In rev-vdW-DF2, all of them were too strong. RPBE's error is mostly that of NH₃ and two alkanes, which it binds too weakly or not at all. In rev-vdW-DF2, 7 differences between them of over 0.2 eV (0.61 on average) were 25% off, and 100% had the right sign. So rev-vdW-DF2 missed our pass mark (0.2 eV and 25%, with differences under 50% off and 85% right in sign). Trends between faces are barely tested. No measured case had a halogen, a precursor or a large ligand, or was on Mo or a compound.", "A random 75 early fragments were searched again, about three times as hard and from another seed. In rev-vdW-DF2 that found a state over 0.1 eV lower (3% of a mean formation energy) in 6 of them, by at most 0.8 eV. The larger ones among them had had about 50 to 65 starts on PET-MAD, where later ones have 112."], "first_starts_that_became_something_else_on_PET-MAD": {"CO* + H*": 1}, "formation_energy_eV": {"reaction": "CH4(g) + H2O(g) → COH* + 2.5 H2(g)", "rev-vdW-DF2": 2.03, "r²SCAN+rVV10": 2.16, "optB88-vdW": 2.03, "RPBE": 2.61, "range": "0.58 eV, 26% of their mean size (0.13 eV without RPBE)", "signs": "agree"}, "in_rev-vdW-DF2": {"bonded": "C to 1 Ni and 3 Si", "bonds_to_the_slab_Å": {"C1–Si(s)": [1.98, 2.02, 2.14], "C1–Ni(s)": [2.27]}, "own_bonds_Å": {"C1–O2": 1.39, "O2–H3": 0.98}, "bader_charge_e": -1.42, "bader_charges_e": {"C1": -0.92, "O2": -1.05, "H3": 0.56}, "work_function_eV": {"clean": 4.92, "with_it": 4.84}, "d_band_centre_of_the_bonded_atoms_when_clean_eV": -1.9, "largest_move_of_a_slab_atom_Å": 0.3, "wavenumbers_cm-1": "139 175 269 310 365 473 1015 1228 3562", "poses_and_their_eV_above_it_on_the_structures_mesh": [["C to 1 Ni and 3 Si", 0.0], ["C to 3 Si", 0.0], ["C to 1 Ni and 2 Si", 0.04], ["C to 2 Si", 0.15]], "structure_Å": "C1 0.00 0.00 0.49; O2 -0.06 -0.01 1.88; H3 -0.96 -0.27 2.16; Si(s) -1.01 -1.33 -0.57; Ni(s) -1.80 0.97 -0.50; Si(s) 0.28 1.94 -0.37; Si(s) 1.84 -0.35 -0.28"}, "run_times": ["a search for a fragment's poses with the learned potential PET-MAD (93 atoms): 230 s on 16 vCPUs (Intel Xeon).", "relaxations with a learned potential, and not DFT (93 atoms): 10 s on one shared H100.", "rev-vdW-DF2 relaxation of a slab, 6 runs (90 to 93 atoms): 40 to 138 s each on 16 vCPUs (AMD EPYC).", "rev-vdW-DF2 single point on a slab, with a search for lower electronic states, 4 runs (90 to 93 atoms): 27 to 417 s each on 16 vCPUs (AMD EPYC).", "r²SCAN+rVV10 single point on a slab, with a search for lower electronic states, 2 runs (90 to 93 atoms): 126 to 185 s each on 16 vCPUs (AMD EPYC).", "optB88-vdW single point on a slab, with a search for lower electronic states, 2 runs (90 to 93 atoms): 44 to 70 s each on 16 vCPUs (AMD EPYC).", "RPBE single point on a slab, with a search for lower electronic states, 2 runs (90 to 93 atoms): 29 to 58 s each on 16 vCPUs (AMD EPYC).", "rev-vdW-DF2 force constants of an adsorbate by finite differences in the DFT code (93 atoms): 371 s on 16 vCPUs (AMD EPYC)."]}